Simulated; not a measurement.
{"series": "Ions by the loss of X from In(CO)X3, in the gas", "what_changes": "the ligand X", "about": "These values are gathered from the members' own records, and the series may have further members that aren't given here. A pair of members is compared in the methods that have both. The methods disagree on it if two put it in opposite orders, each by more than any stated margin, and it's otherwise too close to tell if one is within that margin. Signs are counted likewise. A percentage is null where the mean size is within the margin. Agreement between methods doesn't show that they're right.", "quantities": [{"quantity": "the threshold at 0 K of dissociative attachment, with the electron on what is lost, in eV", "methods_and_checks": ["A threshold is the least energy that an electron has to bring for the parts at rest, with no barrier or resonance calculated, and a negative one means that the step gives out energy. Single points in PySCF, in a triple-zeta basis with diffuse functions (quadruple zeta for CCSD(T)), on ωB97X-D3(BJ) structures, with a shared spin–orbit shift and, unless the value is vertical, zero-point energy. A member may never have been made. Each ion has the lowest form that any start reached. Other isomers weren't searched for, and may lie lower. Thresholds of attachment aren't checked against measurements."], "members": [{"member": "e⁻ + InH3(CO) → InH2(CO) + H⁻ (X = H)", "ωB97M-V": 2.34, "PBE0-D3(BJ)": 2.34, "r²SCAN-D4": 2.26, "B2GP-PLYP-D3(BJ)": 2.49, "CCSD(T)": 2.37}, {"member": "e⁻ + InMe3(CO) → InMe2(CO) + CH3⁻ (X = Me)", "ωB97M-V": 2.73, "PBE0-D3(BJ)": 2.71, "r²SCAN-D4": 2.58, "B2GP-PLYP-D3(BJ)": 2.73, "CCSD(T)": 2.73}, {"member": "e⁻ + InF3(CO) → InF2(CO) + F⁻ (X = F)", "ωB97M-V": 1.26, "PBE0-D3(BJ)": 1.21, "r²SCAN-D4": 1.25, "B2GP-PLYP-D3(BJ)": 1.22, "CCSD(T)": 1.35}, {"member": "e⁻ + InCl3(CO) → InCl2(CO) + Cl⁻ (X = Cl)", "ωB97M-V": 0.26, "PBE0-D3(BJ)": 0.23, "r²SCAN-D4": 0.2, "B2GP-PLYP-D3(BJ)": 0.26, "CCSD(T)": 0.32}, {"member": "e⁻ + InBr3(CO) → InBr2(CO) + Br⁻ (X = Br)", "ωB97M-V": 0.0, "PBE0-D3(BJ)": -0.03, "r²SCAN-D4": -0.06, "B2GP-PLYP-D3(BJ)": 0.02, "CCSD(T)": 0.03}], "agreement": {"margin": 0.05, "all methods": {"on_each_member's_sign": {"agree": 4, "disagree": 0, "too_close_to_tell": 1}, "on_each_pair's_order": {"agree": 10, "disagree": 0}}, "PBE0-D3(BJ) against ωB97M-V": {"on_each_member's_sign": {"agree": 4, "disagree": 0, "too_close_to_tell": 1}, "on_each_pair's_order": {"agree": 10, "disagree": 0}, "mean_difference": -0.026, "mean_absolute_difference_as_percent_of_the_mean_size": 2.0, "mean_absolute_difference_in_changes_between_members_as_percent_of_their_mean_size": 1.5}, "r²SCAN-D4 against ωB97M-V": {"on_each_member's_sign": {"agree": 4, "disagree": 0, "too_close_to_tell": 1}, "on_each_pair's_order": {"agree": 10, "disagree": 0}, "mean_difference": -0.072, "mean_absolute_difference_as_percent_of_the_mean_size": 5.5, "mean_absolute_difference_in_changes_between_members_as_percent_of_their_mean_size": 4.0}, "B2GP-PLYP-D3(BJ) against ωB97M-V": {"on_each_member's_sign": {"agree": 4, "disagree": 0, "too_close_to_tell": 1}, "on_each_pair's_order": {"agree": 10, "disagree": 0}, "mean_difference": 0.026, "mean_absolute_difference_as_percent_of_the_mean_size": 3.2, "mean_absolute_difference_in_changes_between_members_as_percent_of_their_mean_size": 5.3}, "CCSD(T) against ωB97M-V": {"on_each_member's_sign": {"agree": 4, "disagree": 0, "too_close_to_tell": 1}, "on_each_pair's_order": {"agree": 10, "disagree": 0}, "mean_difference": 0.042, "mean_absolute_difference_as_percent_of_the_mean_size": 3.2, "mean_absolute_difference_in_changes_between_members_as_percent_of_their_mean_size": 2.8}}}, {"quantity": "the threshold at 0 K of dissociative ionisation, in eV", "methods_and_checks": ["A threshold is the least energy that an electron has to bring for the parts at rest, with no barrier or resonance calculated, and a negative one means that the step gives out energy. Single points in PySCF, in a triple-zeta basis with diffuse functions (quadruple zeta for CCSD(T)), on ωB97X-D3(BJ) structures, with a shared spin–orbit shift and, unless the value is vertical, zero-point energy. A member may never have been made. Each ion has the lowest form that any start reached. Other isomers weren't searched for, and may lie lower. The check that follows covers only the members that are marked as within it. On 16 measured thresholds of dissociative ionisation (of halomethanes, three hydrides and three carbonyls), ωB97M-V is off by a mean of 0.25 eV (2.1%), which passes the limit of 3% that was set beforehand, as do its trends."], "members": [{"member": "e⁻ + InH3(CO) → InH2(CO)⁺ + H + 2 e⁻ (X = H)", "ωB97M-V": 9.41, "PBE0-D3(BJ)": 9.29, "r²SCAN-D4": 9.39, "B2GP-PLYP-D3(BJ)": 9.27, "CCSD(T)": 9.4}, {"member": "e⁻ + InMe3(CO) → InMe2(CO)⁺ + CH3 + 2 e⁻ (X = Me)", "ωB97M-V": 8.36, "PBE0-D3(BJ)": 8.21, "r²SCAN-D4": 8.11, "B2GP-PLYP-D3(BJ)": 8.22, "CCSD(T)": 8.38}, {"member": "e⁻ + InF3(CO) → InF2(CO)⁺ + F + 2 e⁻ (X = F)", "ωB97M-V": 12.83, "PBE0-D3(BJ)": 12.67, "r²SCAN-D4": 12.82, "B2GP-PLYP-D3(BJ)": 12.82, "CCSD(T)": 12.92}, {"member": "e⁻ + InCl3(CO) → InCl2(CO)⁺ + Cl + 2 e⁻ (X = Cl)", "ωB97M-V": 11.46, "PBE0-D3(BJ)": 11.38, "r²SCAN-D4": 11.47, "B2GP-PLYP-D3(BJ)": 11.4, "CCSD(T)": 11.46}, {"member": "e⁻ + InBr3(CO) → InBr2(CO)⁺ + Br + 2 e⁻ (X = Br)", "ωB97M-V": 10.67, "PBE0-D3(BJ)": 10.69, "r²SCAN-D4": 10.79, "B2GP-PLYP-D3(BJ)": 10.69, "CCSD(T)": 10.73}], "agreement": {"margin": 0.05, "all methods": {"on_each_member's_sign": {"agree": 5, "disagree": 0}, "on_each_pair's_order": {"agree": 10, "disagree": 0}}, "PBE0-D3(BJ) against ωB97M-V": {"on_each_member's_sign": {"agree": 5, "disagree": 0}, "on_each_pair's_order": {"agree": 10, "disagree": 0}, "mean_difference": -0.098, "mean_absolute_difference_as_percent_of_the_mean_size": 1.0, "mean_absolute_difference_in_changes_between_members_as_percent_of_their_mean_size": 3.9}, "r²SCAN-D4 against ωB97M-V": {"on_each_member's_sign": {"agree": 5, "disagree": 0}, "on_each_pair's_order": {"agree": 10, "disagree": 0}, "mean_difference": -0.03, "mean_absolute_difference_as_percent_of_the_mean_size": 0.8, "mean_absolute_difference_in_changes_between_members_as_percent_of_their_mean_size": 7.0}, "B2GP-PLYP-D3(BJ) against ωB97M-V": {"on_each_member's_sign": {"agree": 5, "disagree": 0}, "on_each_pair's_order": {"agree": 10, "disagree": 0}, "mean_difference": -0.066, "mean_absolute_difference_as_percent_of_the_mean_size": 0.7, "mean_absolute_difference_in_changes_between_members_as_percent_of_their_mean_size": 4.1}, "CCSD(T) against ωB97M-V": {"on_each_member's_sign": {"agree": 5, "disagree": 0}, "on_each_pair's_order": {"agree": 10, "disagree": 0}, "mean_difference": 0.032, "mean_absolute_difference_as_percent_of_the_mean_size": 0.3, "mean_absolute_difference_in_changes_between_members_as_percent_of_their_mean_size": 2.4}}}, {"quantity": "the threshold at 0 K of dissociative attachment, with the electron on what remains, in eV", "methods_and_checks": ["A threshold is the least energy that an electron has to bring for the parts at rest, with no barrier or resonance calculated, and a negative one means that the step gives out energy. Single points in PySCF, in a triple-zeta basis with diffuse functions (quadruple zeta for CCSD(T)), on ωB97X-D3(BJ) structures, with a shared spin–orbit shift and, unless the value is vertical, zero-point energy. A member may never have been made. Each ion has the lowest form that any start reached. Other isomers weren't searched for, and may lie lower. Thresholds of attachment aren't checked against measurements."], "members": [{"member": "e⁻ + InH3(CO) → InH2(CO)⁻ + H (X = H)", "ωB97M-V": 1.72, "PBE0-D3(BJ)": 1.48, "r²SCAN-D4": 1.41, "B2GP-PLYP-D3(BJ)": 1.62, "CCSD(T)": 1.66}, {"member": "e⁻ + InMe3(CO) → InMe2(CO)⁻ + CH3 (X = Me)", "ωB97M-V": 1.6, "PBE0-D3(BJ)": 1.43, "r²SCAN-D4": 1.17, "B2GP-PLYP-D3(BJ)": 1.49, "CCSD(T)": 1.53}, {"member": "e⁻ + InF3(CO) → InF2(CO)⁻ (as loosely held pieces) + F (X = F)", "note": "InF2(CO)⁻ has 1 stretched or broken In–C bond (3.67 Å). Without the long bond, its pieces are InF2 (Hirshfeld charge -0.91) and CO (Hirshfeld charge -0.09). So this value isn't comparable with an intact ion's.", "ωB97M-V": 1.48, "PBE0-D3(BJ)": 1.43, "r²SCAN-D4": 1.55, "B2GP-PLYP-D3(BJ)": 1.44, "CCSD(T)": 1.53}, {"member": "e⁻ + InCl3(CO) → InCl2(CO)⁻ + Cl (X = Cl)", "ωB97M-V": 0.61, "PBE0-D3(BJ)": 0.61, "r²SCAN-D4": 0.65, "B2GP-PLYP-D3(BJ)": 0.51, "CCSD(T)": 0.57}, {"member": "e⁻ + InBr3(CO) → InBr2(CO)⁻ + Br (X = Br)", "ωB97M-V": -0.02, "PBE0-D3(BJ)": 0.08, "r²SCAN-D4": 0.13, "B2GP-PLYP-D3(BJ)": 0.0, "CCSD(T)": -0.01}], "agreement": {"margin": 0.05, "all methods": {"on_each_member's_sign": {"agree": 4, "disagree": 0, "too_close_to_tell": 1}, "on_each_pair's_order": {"agree": 7, "disagree": 2, "too_close_to_tell": 1}}, "PBE0-D3(BJ) against ωB97M-V": {"on_each_member's_sign": {"agree": 4, "disagree": 0, "too_close_to_tell": 1}, "on_each_pair's_order": {"agree": 7, "disagree": 0, "too_close_to_tell": 3}, "mean_difference": -0.072, "mean_absolute_difference_as_percent_of_the_mean_size": 10.3, "mean_absolute_difference_in_changes_between_members_as_percent_of_their_mean_size": 19.0}, "r²SCAN-D4 against ωB97M-V": {"on_each_member's_sign": {"agree": 4, "disagree": 0, "too_close_to_tell": 1}, "on_each_pair's_order": {"agree": 8, "disagree": 2}, "mean_difference": -0.096, "mean_absolute_difference_as_percent_of_the_mean_size": 18.4, "mean_absolute_difference_in_changes_between_members_as_percent_of_their_mean_size": 34.5}, "B2GP-PLYP-D3(BJ) against ωB97M-V": {"on_each_member's_sign": {"agree": 4, "disagree": 0, "too_close_to_tell": 1}, "on_each_pair's_order": {"agree": 9, "disagree": 0, "too_close_to_tell": 1}, "mean_difference": -0.066, "mean_absolute_difference_as_percent_of_the_mean_size": 6.8, "mean_absolute_difference_in_changes_between_members_as_percent_of_their_mean_size": 7.2}, "CCSD(T) against ωB97M-V": {"on_each_member's_sign": {"agree": 4, "disagree": 0, "too_close_to_tell": 1}, "on_each_pair's_order": {"agree": 9, "disagree": 0, "too_close_to_tell": 1}, "mean_difference": -0.022, "mean_absolute_difference_as_percent_of_the_mean_size": 4.2, "mean_absolute_difference_in_changes_between_members_as_percent_of_their_mean_size": 6.9}}}]}